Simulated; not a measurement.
{"formula": "Pd2MnIn", "space_group": "Fm-3m", "property": "surface energy and work function", "of": {"face": "(1 1 1)", "terminations": ["Mn, with Pd at 0.92 Å beneath it as cut", "Pd, with In at 0.92 Å beneath it as cut"]}, "method": {"name": "r²SCAN on a slab", "program": "dft", "known_error": "In our r²SCAN tests on four faces of Fe and Ni, work functions were 0.25 to 1.0 eV too low, and Fe's mean surface energy matched measurement; other magnets' are untested."}, "notes": ["The slab was started in the crystal's magnetic order, and no other was tried at the face.", "The surface stress is rough: in our test on one face of a metal, it went from 0.8 to 1.9 N/m with the mesh and the thickness.", "The moments are sizes, for each element's outermost atoms, however deep those lie. Each is within a sphere whose radius is about 0.4 of its atom's shortest bond, so a change in that bond at the face changes the value by that alone.", "The cut breaks 22.7 Pd–Mn (2.76 Å), 17.0 Mn–In (3.19 Å), 17.0 Pd–Pd (3.19 Å) and 11.4 Pd–In (2.76 Å) bonds per nm², for the two new faces together.", "The slab's two sides differ, so its energy and stress are their means, and any pair of numbers is in the order of the terminations.", "The slab is bare and stoichiometric. A learned potential (PET-OMat) chose its cut and starting positions, from which r²SCAN relaxed it, with its middle held. A reconstruction may have been missed, and no other thickness was tried.", "The remaining notes are on the crystal's structure and ground state.", "r²SCAN can give a metal moments that are too large, or that the real one lacks, and can choose the wrong order."], "caution": "The crystal's structure or ground state is in some doubt; see the notes after the results.", "structure": {"cell": {"a": 6.376}, "sites": [["Pd", "8c", 0.25, 0.25, 0.25], ["Mn", "4a", 0, 0, 0], ["In", "4b", 0.5, 0.5, 0.5]], "relaxed_in": "r²SCAN", "starting_structure": "a calculated one from the Materials Project", "slab": {"atoms": 12, "thickness_A": 11.0, "surface_cell": {"a": 4.51, "b": 4.51, "gamma": 120.0}}}, "values": {"mean_surface_energy_J_per_m2": 1.4, "work_function_eV": [3.67, 4.37], "mean_tensile_surface_stress_averaged_over_directions_N_per_m": 0.6, "outer_atoms_move_out_from_slab_middle_A": [{"Mn": -0.18}, {"Pd": -0.33}], "moment_within_spheres_of_topmost_atoms_μB": [{"Mn": 4.32}, {"Mn": 4.08}], "their_moment_within_spheres_in_the_crystal_μB": [{"Mn": 4.22}, {"Mn": 4.22}]}, "ground_state": {"method": "r²SCAN", "program": "dft", "energy_above_hull_meV_per_atom": 0, "magnetic_order": "ferromagnetic", "kind_of_order_is_decided_in_this_method": false}, "notes_on_the_results": {"notes": ["Another cut of this face gives 1.44 J/m².", "The remaining notes are on the crystal's structure and ground state.", "The magnetic order is undecided, since the lowest states are too close to rank with confidence."]}, "run_times": {"this_property": ["The learned potential PET-OMat, first guess at the structure, which DFT may not use (4 atoms): 9 s on 4 vCPUs (Intel Xeon).", "The learned potential PET-OMat, screening and relaxations of candidate slabs, 3 runs (at most 96 atoms): from 23 s (1 face) to 66 s (8 faces) on 16 vCPUs (AMD EPYC), summing to 1.9 min.", "r²SCAN relaxation in a fixed cell, 5 runs (spin-polarised, cell with vacuum, 4 steps): from 19 s (12 atoms, 64 k-points) to 80 s (32 atoms, 36 k-points) on 16 vCPUs (AMD EPYC), summing to 4.0 min.", "r²SCAN single point, 7 runs (spin-polarised): from 22 s (12 atoms, 144 k-points, cell with vacuum) to 93 s (32 atoms, 81 k-points, cell with vacuum) on 16 vCPUs (AMD EPYC), summing to 6.2 min.", "r²SCAN single point, 3 runs (4 atoms, spin-polarised): from 56 s (2,592 k-points) to 1.9 min (3,132 k-points) on 4 vCPUs (AMD EPYC), summing to 4.1 min.", "Together these used 3.5 vCPU-hours.", "These runs were for 5 cuts of its faces together."]}}